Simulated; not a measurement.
{"formula": "YHfCu2Ga2", "space_group": "P-6m2", "property": "plasma frequency and Fermi velocity", "method": {"name": "r²SCAN", "program": "The DFT code and BoltzTraP2 26.3.1", "known_error": "In our tests on 28 metals, its plasma frequencies missed the measured ones by 13% in the median and were mostly too high, most of all in the magnets Fe and FeSn, at 1.7 and 2.6 times the measured."}, "notes": ["BoltzTraP2 interpolated the bands from 960 irreducible k-points. The sums over the Fermi surface are at 300 K, without spin–orbit coupling. The plasma frequency is Drude's, unscreened. All electrons are taken to have one mean free path λ, which isn't calculated. Correlations that make electrons heavier are left out.", "These are the figures of the magnetic order that is given, and can change much with that order."], "caution": "The crystal's structure or ground state is in some doubt; see the notes after the results.", "values": {"plasma_frequency_eV": 3.53, "rms_fermi_velocity_1e5_m_per_s": 4.61, "resistivity_times_mean_free_path_1e-16_ohm_m2": 20.9, "lowest_plasma_frequency_eV": 2.66, "highest_plasma_frequency_eV": 3.89, "resistivity_times_mean_free_path_along_best_axis_1e-16_ohm_m2": 19.7, "resistivity_times_mean_free_path_along_worst_axis_1e-16_ohm_m2": 23.8, "spin_polarisation_of_current_percent": -3}, "structure": {"cell": {"a": 4.223, "c": 6.866}, "sites": [["Y", "1a", 0, 0, 0], ["Hf", "1b", 0, 0, 0.5], ["Cu", "2h", "1/3", "2/3", 0.3031], ["Ga", "2i", "2/3", "1/3", 0.2747]], "relaxed_in": "r²SCAN", "starting_structure": "a calculated one from the Open Quantum Materials Database"}, "ground_state": {"method": "r²SCAN", "program": "dft", "energy_above_hull_meV_per_atom": 6, "magnetic_order": "ferromagnetic"}, "notes_on_the_results": {"notes": ["The plasma frequency is 3.89 eV in the ab plane and 2.66 along c, with a root mean square of 3.53.", "The resistivity times λ is 19.7 × 10⁻¹⁶ Ω m² in the ab plane and 23.8 along c, with a harmonic mean of 20.9.", "The mean plasma frequency is 2.46 eV for the majority spin and 2.53 eV for the minority spin, which add in squares. In these sums the two spins have 0.21 and 0.19 states per eV and atom, with root-mean-square velocities of 4.42 and 4.82 × 10⁵ m/s. With one relaxation time, the current's spin polarisation is 3%, in favour of the minority spin.", "The remaining notes are on the crystal's structure and ground state.", "DFT often gives a metal weak moments that the real one lacks, so this one's may not be real."]}, "run_times": {"this_property": ["r²SCAN single point with band energies (6 atoms, 1,008 k-points, bands at 64 k-points, spin-polarised): 26 s on 4 vCPUs (AMD EPYC).", "r²SCAN single point with band energies, 6 runs (6 atoms, 1,008 k-points, spin-polarised): from 19 s (bands at 180 k-points) to 52 s (bands at 320 k-points) on 16 vCPUs, summing to 3.2 min.", "BoltzTraP2, band interpolation and Boltzmann transport, 4 runs (6 atoms, 8 bands): from 10 s (64 irreducible k-points) to 19 s (960 irreducible k-points) on 4 vCPUs (AMD EPYC), summing to 56 s.", "Together these used 57 vCPU-minutes."]}}